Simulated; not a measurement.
{"formula": "PdAuTe4", "space_group": "C2/m", "property": "optical response and colour of a metal", "method": {"name": "r²SCAN+rVV10", "program": "dft", "known_error": "In our tests on 21 metals, its reflectance near 633 nm missed the measured one by 4 percentage points in the median, but by 19 to 28 in copper, TiN and AuAl₂, and in an earlier test by 38 in VN."}, "notes": ["The spectrum is that of independent particles, without local fields or spin–orbit coupling. The free electrons' damping isn't calculated, but taken as 0.1 eV. The transitions between bands are smeared by 0.1 eV, and their lifetimes, which would smooth peaks and dips, are left out.", "A reflectance is a flat surface's at normal incidence, and the colour is that of its mirror reflection in daylight. They and ε are means over polarisations. The film is free-standing and has that mean ε, and the sunlight is AM1.5G. The sphere is far smaller than the wavelength, and a value for a range is a mean over photon energy.", "The lowest plasmon is taken as the first energy at which ε₁ rises through zero with an ε₂ under 2, or under 5 if that zero is sharp. The strongest peak of energy loss can lie far higher. Over 8 eV ε₁ often grazes zero, so the plasmon can be many eV wide, and another zero could have counted. Its energy hasn't been tested against measurement."], "values": {"unscreened_plasma_energy_of_free_electrons_eV": 5.34, "least_unscreened_plasma_energy_over_polarisations_eV": 3.69, "polarisation_of_plasmon_and_onset": "in the direction in which the crystal conducts best", "lowest_plasmon_eV": 16.85, "interband_onset_eV": null, "reflectance_percent": {"450 nm": 73, "550 nm": 79, "633 nm": 80, "650 nm": 80}, "permittivity_at_633_nm": {"ε1": -24, "ε2": 19}, "interband_ε2": {"0.5 eV": 102, "0.75 eV": 99, "1 eV": 65, "1.25 eV": 45, "1.5 eV": 35, "2 eV": 17, "3 eV": 6.7, "5 eV": 4.0}, "plasmonic_quality_−ε1/ε2_at_633_nm": 1.3, "colour_CIELAB": {"L*": 91, "a*": -1, "b*": 5, "C*": 5}, "sunlight_absorbed_by_an_opaque_piece_percent": 23, "daylight_through_a_10_nm_film_percent": 23, "width_of_hyperbolic_range_eV": 0.0, "absorption_of_a_small_sphere_in_water_um2_per_um3": {"400 to 700 nm": 15, "700 to 1350 nm": 2.3}, "mean_interband_ε2_from_800_to_2500_nm": 67}, "structure": {"cell": {"a": 12.571, "b": 4.11, "c": 7.154, "beta": 124.5}, "sites": [["Pd", "2a", 0, 0, 0], ["Au", "2d", 0, 0.5, 0.5], ["Te", "4i", 0.1463, 0, 0.4569], ["Te", "4i", 0.3697, 0, 0.0403]], "relaxed_in": "r²SCAN+rVV10", "starting_structure": "a calculated one from the Alexandria database"}, "ground_state": {"method": "r²SCAN+rVV10", "program": "dft", "energy_above_hull_meV_per_atom": 6, "magnetic_order": "none"}, "notes_on_the_results": {"notes": ["The free electrons' plasma energy is 5.34 eV (6.1 along a, 5.9 along b and 3.7 perpendicular to the ab plane). The plasmon is given for light polarised in the direction in which the crystal conducts best. That polarisation's ε₁ first rises through zero at 6.78 eV, but with an ε₂ of 3.3 that is too damped to count as a plasmon. With such a loss a zero counts only if its width is under a fifth of its energy, and this one's width is 4.02 eV. The lowest zero that is sharp, or has little loss, is the plasmon at 16.85 eV.", "Up to 8 eV, the mean ε₂ of the transitions between bands has a local peak of 4.8 at 7.3 eV. For light polarised in the direction in which the crystal conducts best, the ε₂ of the transitions between bands is already over 1 at 0.3 eV, the lowest energy that is looked at, so no onset is given. A clear window, in which it stays under 1 just above the plasmon, is looked for only where the plasmon lies under 5 eV.", "At 633 nm, depending on the polarisation, the reflectance runs from 74 to 83%, a contrast of 9 points.", "The absorption of a small sphere of it in water has no strong, clear peak between 0.5 and 5 eV, but rises to 108 μm² per μm³ by 5 eV. The sphere's plasmon needs ε₁ near −3.5 and a small ε₂.", "From 5.74 eV to 8 eV, the highest that is looked at, ε₁ is negative for one polarisation and positive for another, and that is the widest of several such stretches. But to count as hyperbolic it has to be larger in size than ε₂ in both, and no such range is 0.05 eV wide. Within that stretch it comes nearest at 6.38 eV, where ε is −0.48 + 3.1i nearly perpendicular to the bc plane and 0.58 + 3.8i along b."]}, "run_times": {"this_property": ["r²SCAN+rVV10 single point with independent-particle optics (6 atoms, 432 k-points, 216-point k-mesh for the optics, 101 bands, k·p interpolation between the k-points): 1.8 min on 4 vCPUs (AMD EPYC)."]}}